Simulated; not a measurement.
{"formula": "Sc3Ru2PdIn3", "space_group": "P-62m", "property": "plasma frequency and Fermi velocity", "method": {"name": "r²SCAN", "program": "The DFT code and BoltzTraP2 26.3.1", "known_error": "In our tests on 28 metals, its plasma frequencies missed the measured ones by 13% in the median and were mostly too high, most of all in the magnets Fe and FeSn, at 1.7 and 2.6 times the measured."}, "notes": ["BoltzTraP2 interpolated the bands from 4446 irreducible k-points. The sums over the Fermi surface are at 300 K, without spin–orbit coupling. The plasma frequency is Drude's, unscreened. All electrons are taken to have one mean free path λ, which isn't calculated. Correlations that make electrons heavier are left out."], "values": {"plasma_frequency_eV": 3.3, "rms_fermi_velocity_1e5_m_per_s": 3.0, "resistivity_times_mean_free_path_1e-16_ohm_m2": 15.7, "lowest_plasma_frequency_eV": 2.93, "highest_plasma_frequency_eV": 3.93, "resistivity_times_mean_free_path_along_best_axis_1e-16_ohm_m2": 12.2, "resistivity_times_mean_free_path_along_worst_axis_1e-16_ohm_m2": 18.3}, "structure": {"cell": {"a": 7.604, "c": 3.398}, "sites": [["Sc", "3f", 0.3995, 0, 0], ["Ru", "2d", "1/3", "2/3", 0.5], ["Pd", "1a", 0, 0, 0], ["In", "3g", 0.7229, 0, 0.5]], "relaxed_in": "r²SCAN", "starting_structure": "a calculated one from the Alexandria database"}, "ground_state": {"method": "r²SCAN", "program": "dft", "energy_above_hull_meV_per_atom": 72, "magnetic_order": "none"}, "notes_on_the_results": {"notes": ["The plasma frequency is 2.93 eV in the ab plane and 3.93 along c, with a root mean square of 3.30. On their own k-mesh, these sums have 0.88 states per eV and atom at the Fermi level.", "The resistivity times λ is 18.3 × 10⁻¹⁶ Ω m² in the ab plane and 12.2 along c, with a harmonic mean of 15.7."]}, "run_times": {"this_property": ["r²SCAN single point with band energies, 2 runs (9 atoms, 300 k-points): 24 s (bands at 56 k-points) and 35 s (bands at 120 k-points) on 4 vCPUs (Intel Xeon).", "r²SCAN single point with band energies, 11 runs (9 atoms, 300 k-points): from 16 s (bands at 320 k-points) to 89 s (bands at 1,482 k-points) on 16 vCPUs, summing to 6.0 min.", "BoltzTraP2, band interpolation and Boltzmann transport, 5 runs (9 atoms, 6 bands): from 3 s (56 irreducible k-points) to 32 s (1,647 irreducible k-points) on 4 vCPUs, summing to 50 s.", "BoltzTraP2, band interpolation and Boltzmann transport (9 atoms, 6 bands, 4,446 irreducible k-points): 3.0 min on 32 vCPUs (AMD EPYC).", "Together these used 3.3 vCPU-hours."]}}